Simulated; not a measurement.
{"formula": "HgCoPu2O8", "space_group": "Cmmm", "property": "band gap", "method": {"name": "HSE06, without phonons or spin–orbit coupling", "program": "dft", "known_error": "We have no test on such magnets, and in our tests on four magnetic dioxides of actinides HSE06 missed the measured gap by 0.3 eV on average."}, "notes": ["Whether the gap is direct is judged in the zone of the magnetic cell, which is twice as large as the crystal's primitive cell and folds its bands.", "Spin–orbit coupling, which is left out, splits a partly filled f shell, and may change this gap markedly.", "The remaining notes are on the crystal's structure and ground state.", "A partly filled 5f shell has several states in r²SCAN, and a calculation can end in one that is up to 0.1 eV per atom above the lowest, with another gap and another ranking of the magnetic orders.", "r²SCAN puts the filled 5f levels of plutonium too high and the empty ones too low, so the real gap may be much wider than r²SCAN's, as it was by 1.5 to 2 eV in our tests of three dioxides.", "r²SCAN+U can choose the wrong magnetic order, or give one to a crystal that really has none."], "caution": "The crystal's structure or ground state is in some doubt; see the notes after the results.", "structure": {"cell": {"a": 6.581, "b": 6.767, "c": 7.212}, "sites": [["Hg", "2a", 0, 0, 0], ["Co", "2d", 0, 0, 0.5], ["Pu", "4l", 0, 0.5, 0.2605], ["O", "4g", 0.3105, 0, 0], ["O", "4h", 0.2968, 0, 0.5], ["O", "8n", 0, 0.2257, 0.2766]], "relaxed_in": "r²SCAN+U (U = 2.3 eV on Co)", "starting_structure": "a calculated one from the Alexandria database"}, "values": {"band_gap_eV": 1.91, "gap_type": "indirect", "least_direct_gap_eV": 1.99, "band_gap_with_spin_orbit_eV": null, "sizes_of_the_largest_moments_within_atomic_spheres_μB": {"Co": 2.55, "Pu": 1.94, "O": 0.13}}, "ground_state": {"method": "r²SCAN+U", "program": "dft", "energy_above_hull_meV_per_atom": 63, "band_gap_eV": 0.67, "band_gap_with_spin_orbit_eV": 0.63, "magnetic_order": "antiferromagnetic"}, "notes_on_the_results": {"notes": ["HSE06 with spin–orbit coupling isn't set up here for magnets. The change that the coupling makes in r²SCAN+U would leave a gap of 1.87 eV, but what it does to this partly filled shell there needn't hold in HSE06.", "The remaining notes are on the crystal's structure and ground state.", "The ground state's moments on plutonium are the spins alone, without the orbital moments that spin–orbit coupling brings. The real moments on plutonium, and their order, may be quite different, or they may vanish.", "In its magnetic order, a distortion strains the crystal by up to 0.9% and shifts atoms by up to 0.08 Å, which is averaged out in the structure that is given."]}, "run_times": {"this_property": ["HSE06 single point with band energies, 2 runs (24 atoms, 24 k-points, bands at 5 k-points, spin-polarised): 6.7 to 9.3 min each on 16 vCPUs (AMD EPYC).", "PBEsol+U single point, 2 runs (24 atoms, 8 k-points, spin-polarised): 7 to 15 s each on 4 vCPUs (AMD EPYC).", "PBEsol+U search for the lowest filling of the orbitals (24 atoms, 8 k-points, spin-polarised, light settings): 2.2 min on 4 vCPUs (AMD EPYC).", "Together these used 4.4 vCPU-hours."]}}